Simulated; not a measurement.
{"formula": "HfNi2P2", "space_group": "P-3m1", "property": "optical response and colour of a metal", "method": {"name": "r²SCAN", "program": "dft", "known_error": "In our tests on 21 metals, its reflectance near 633 nm missed the measured one by 4 percentage points in the median, but by 19 to 28 in copper, TiN and AuAl₂, and in an earlier test by 38 in VN."}, "notes": ["The spectrum is that of independent particles, without local fields or spin–orbit coupling. The free electrons' damping isn't calculated, but taken as 0.1 eV. The transitions between bands are smeared by 0.1 eV, and their lifetimes, which would smooth peaks and dips, are left out.", "A reflectance is a flat surface's at normal incidence, and the colour is that of its mirror reflection in daylight. They and ε are means over polarisations. The film is free-standing and has that mean ε, and the sunlight is AM1.5G. The sphere is far smaller than the wavelength, and a value for a range is a mean over photon energy. The dip is the lowest clear local minimum from 390 to 750 nm, and its place is only rough.", "These are the figures of the magnetic order that is given, and can change much with that order. The plasma energy and colour can be far off if the moments are false.", "The lowest plasmon is taken as the first energy at which ε₁ rises through zero with an ε₂ under 2, or under 5 if that zero is sharp. The strongest peak of energy loss can lie far higher. Over 8 eV ε₁ often grazes zero, so the plasmon can be many eV wide, and another zero could have counted. Its energy hasn't been tested against measurement."], "caution": "The crystal's structure or ground state is in some doubt; see the notes after the results.", "values": {"unscreened_plasma_energy_of_free_electrons_eV": 4.17, "least_unscreened_plasma_energy_over_polarisations_eV": 3.99, "polarisation_of_plasmon_and_onset": "along c", "lowest_plasmon_eV": 20.64, "interband_onset_eV": null, "reflectance_percent": {"450 nm": 40, "550 nm": 43, "633 nm": 43, "650 nm": 43}, "permittivity_at_633_nm": {"ε1": 3.3, "ε2": 13}, "dip_in_reflectance": {"wavelength_nm": 470, "reflectance_percent": 39}, "interband_ε2": {"0.5 eV": 71, "0.75 eV": 25, "1 eV": 16, "1.25 eV": 14, "1.5 eV": 12, "2 eV": 13, "3 eV": 13, "5 eV": 9.9}, "colour_CIELAB": {"L*": 71, "a*": -1, "b*": 3, "C*": 3}, "sunlight_absorbed_by_an_opaque_piece_percent": 46, "daylight_through_a_10_nm_film_percent": 33, "width_of_hyperbolic_range_eV": 0.0, "absorption_of_a_small_sphere_in_water_um2_per_um3": {"400 to 700 nm": 15, "700 to 1350 nm": 9.1}, "mean_interband_ε2_from_800_to_2500_nm": 21}, "structure": {"cell": {"a": 3.69, "c": 5.977}, "sites": [["Hf", "1a", 0, 0, 0], ["Ni", "2d", "1/3", "2/3", 0.3616], ["P", "2d", "1/3", "2/3", 0.7371]], "relaxed_in": "r²SCAN", "starting_structure": "a calculated one from the Alexandria database"}, "ground_state": {"method": "r²SCAN", "program": "dft", "energy_above_hull_meV_per_atom": 10, "magnetic_order": "antiferromagnetic", "kind_of_order_is_decided_in_this_method": false}, "notes_on_the_results": {"notes": ["The free electrons' plasma energy is 4.17 eV (4.0 across c and 4.5 along c). The plasmon is given for light polarised along c, where the crystal conducts best. That polarisation's ε₁ first rises through zero at 1.56 eV, but with an ε₂ of 10 that is too damped to count as a plasmon. The lowest zero that is sharp, or has little loss, is the plasmon at 20.64 eV.", "Up to 8 eV, the mean ε₂ of the transitions between bands has local peaks of 14 at 3.3 eV, 11 at 4.6 eV and 8.6 at 6.1 eV. For light polarised along c, the ε₂ of the transitions between bands is already over 1 at 0.3 eV, the lowest energy that is looked at, so no onset is given. A clear window, in which it stays under 1 just above the plasmon, is looked for only where the plasmon lies under 5 eV.", "Between 0.5 and 5 eV, a small sphere of it in water absorbs with its most prominent peak at 3.96 eV, where its cross-section for each volume is 42 μm² per μm³ and ε is −0.41 + 8.3i for the polarisation that absorbs most. The sphere's plasmon needs ε₁ near −3.5 and a small ε₂.", "From 5.21 eV to 5.90 eV, ε₁ is negative for one polarisation and positive for another, and that is the widest of several such stretches. But to count as hyperbolic it has to be larger in size than ε₂ in both, and no such range is 0.05 eV wide. Within that stretch it comes nearest at 5.64 eV, where ε is 1.8 + 7.1i across c and −1.5 + 5.7i along c.", "The remaining notes are on the crystal's structure and ground state.", "The magnetic order is undecided, since the lowest states are too close to rank with confidence. Only some starts reach its moments, and DFT often gives such a metal moments that the real one lacks, so this one's may not be real."]}, "run_times": {"this_property": ["r²SCAN single point with independent-particle optics (10 atoms, 845 k-points, 147 bands, k·p interpolation between the k-points, spin-polarised): 93 s on 16 vCPUs (AMD EPYC)."]}}